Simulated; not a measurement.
{"formula": "Hf6CrSi2", "space_group": "P-62m", "property": "relaxed structure and formation energy", "method": {"name": "r²SCAN", "program": "dft", "known_error": "On magnetic metals in our tests, it missed measured formation enthalpies by 0.08 eV per atom and volumes by 2% on average. Its competing phases and elements may have used any of our builds. Put on one zero, their energies agreed within 0.13 meV per atom in nine of ten, but about one magnetic run in fifty ended in another state."}, "notes": ["The values with spin–orbit coupling rest on a further run, with no atom moved and the spins started along c. All the others leave it out.", "The hull is built from a list of measured and predicted phases of these elements, in the same method. Most of those were relaxed by a learned potential and then loosely by DFT, which in a few left the potential's cell as it was.", "In our tests the cohesive energies of 22 transition metals missed by 0.4 eV per atom on average, and a compound carries its elements' errors in proportion.", "The states at the Fermi level are averaged over about 0.1 eV.", "A label such as Hf1 counts that element's sites, in the structure's order.", "The formation energy is relative to hcp Hf, antiferromagnetic bcc Cr and diamond Si.", "Our list of phases has no other structure of this formula, so none was compared.", "r²SCAN puts the magnetic metals Cr, Fe and Co too low in energy beside many of their compounds, so one that has been made can seem unstable, most of all where that element is among its competing phases. In our tests, the formation energies of CoSb, Co₂P, Zr₂Co, HfCo₂, FeGe, FeSi and Cr₃Si lay about 0.1 to 0.2 eV per atom above measured ones, but those of Pt's alloys with Cr or Fe (CrPt₃, FePt, FePt₃ and Fe₃Pt) lay about as far below.", "r²SCAN can give a metal moments that are too large, or that the real one lacks, and can choose the wrong order."], "caution": "Some of these results are doubtful; see the notes after them.", "structure": {"cell": {"a": 7.357, "c": 3.659}, "sites": [["Hf", "3f", 0.4068, 0, 0], ["Hf", "3g", 0.7448, 0, 0.5], ["Cr", "1a", 0, 0, 0], ["Si", "2d", "1/3", "2/3", 0.5]], "relaxed_in": "r²SCAN", "before_relaxation": {"source": "a guess, made by putting other elements into a known structure and scaling its cell", "space_group": "P-62m", "cell": {"a": 7.685, "c": 3.333}, "sites": [["Hf", "3f", 0.3655, 0, 0], ["Hf", "3g", 0.7566, 0, 0.5], ["Cr", "1a", 0, 0, 0], ["Si", "2d", "1/3", "2/3", 0.5]]}}, "values": {"formation_energy_eV_per_atom": -0.381, "energy_above_hull_meV_per_atom": 145, "cohesive_energy_eV_per_atom": 6.05, "band_gap_eV": 0.0, "states_at_fermi_level_per_eV_per_atom": 0.69, "unenhanced_sommerfeld_coefficient_mJ_per_K2_per_mol_of_atoms": 1.62, "density_g_per_cm3": 11.41, "volume_Å3_per_atom": 19.06, "magnetic_order": "antiferromagnetic", "kind_of_order_is_decided_in_this_method": true, "net_moment_μB_per_formula_unit": 0.0, "formation_energy_with_spin_orbit_eV_per_atom": -0.384, "band_gap_with_spin_orbit_eV": 0.0, "states_at_fermi_level_with_spin_orbit_per_eV_per_atom": 0.68, "dimensions_of_bonding": 3, "is_polar": false, "nearest_neighbours_Å": {"Hf–Cr": 2.62, "Hf–Si": 2.78}, "neighbours": {"Hf1": "4 Si at 2.89 Å, 1 Cr at 2.99 Å and 8 Hf (2 at 3.09, 4 at 3.20 and 2 at 3.66 Å)", "Hf2": "2 Cr at 2.62 Å, 2 Si at 2.78 Å and 10 Hf (8 at 3.09 to 3.25 and 2 at 3.66 Å)", "Cr": "9 Hf (6 at 2.62 and 3 at 2.99 Å)", "Si": "9 Hf (3 at 2.78 and 6 at 2.89 Å)"}, "shortest_distances_of_other_pairs_Å": {"Cr–Cr": 3.66, "Si–Si": 3.66}, "lowest_mixture_of_other_formulas": [{"formula": "Hf2Si", "space_group": "I4/mcm", "share_of_atoms": 0.667, "formation_energy_eV_per_atom": -0.789, "structure_is_from": "the Materials Project"}, {"formula": "Hf", "share_of_atoms": 0.222}, {"formula": "Cr", "share_of_atoms": 0.111}], "energy_above_that_mixture_meV_per_atom": 145}, "notes_on_the_results": {"notes": ["DFT reaches this structure both by itself and after a learned potential has taken the relaxation's first steps. No distortion of lower symmetry was looked for, except any that an order of spins or orbitals brings, so the crystal may be unstable against one.", "A non-collinear magnetic order, of which none was calculated, is likely to be lower."]}, "run_times": {"relaxation_and_ground_state": ["The learned potential PET-OMat, first guess at the structure, which DFT may not use (9 atoms): 12 s on 4 vCPUs (AMD EPYC).", "r²SCAN single point, 31 runs: from 13 s (9 atoms, 250 k-points, light settings) to 65 s (9 atoms, 637 k-points, spin-polarised) on 4 vCPUs, summing to 16 min.", "r²SCAN single point, 25 runs: from 15 s (18 atoms, 180 k-points, light settings) to 12 min (36 atoms, 192 k-points, spin-polarised) on 16 vCPUs, summing to 40 min.", "r²SCAN relaxation, 7 runs (spin-polarised): from 23 s (9 atoms, 250 k-points, 6 steps) to 6.6 min (36 atoms, 75 k-points, 6 steps) on 16 vCPUs, summing to 12 min.", "r²SCAN relaxation, 3 runs (9 atoms): from 14 s (128 k-points, 2 steps) to 31 s (250 k-points, 5 steps) on 4 vCPUs (AMD EPYC), summing to 70 s.", "r²SCAN single point with band energies (18 atoms, 245 k-points, bands at 115 k-points, spin-polarised): 2.4 min on 16 vCPUs (Intel Xeon).", "r²SCAN single point with density of states (18 atoms, 4×4×4 k-mesh, 8×8×8 k-mesh for the density of states, spin-polarised): 56 s on 16 vCPUs (AMD EPYC).", "r²SCAN+SOC single point with density of states (18 atoms, 4×4×4 k-mesh, 8×8×8 k-mesh for the density of states): 2.2 min on 16 vCPUs (AMD EPYC).", "Together these used 17 vCPU-hours."]}}